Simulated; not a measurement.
{"formula": "Sc(OH)I2·5H2O", "space_group": "P-1", "property": "effective masses", "method": {"name": "r²SCAN+rVV10 without spin–orbit coupling or phonons, as the bare bands' conductivity masses, averaged over each edge's carriers at 300 K", "program": "The DFT code and BoltzTraP2 26.3.1"}, "notes": ["A carrier's mass is the harmonic mean over directions.", "The distance to the next band is the least at one k-point, among the states within 0.1 eV of the edge.", "A density-of-states mass gives the effective density of states at 300 K, and can lie under the conductivity mass where a band isn't parabolic.", "Spin–orbit coupling on its heavy atoms can change the masses markedly.", "Values are capped at 50 mₑ. A heavier mass is only rough, and the interpolation's noise can make it far too light.", "Coordinates of k are in the reciprocal axes of the conventional cell.", "The remaining notes are on the crystal's structure and ground state.", "In a crystal of molecules, the gap in r²SCAN+rVV10 was typically 35 to 45% narrower than by G₀W₀ in our tests.", "With spin–orbit coupling a gap in r²SCAN+rVV10 is usually too narrow, so it needn't be nearer the real one than the gap without."], "caution": "The crystal's structure or ground state is in some doubt; see the notes after the results.", "structure": {"cell": {"a": 7.752, "b": 8.583, "c": 8.92, "alpha": 73.9, "beta": 65.57, "gamma": 76.67}, "sites": [["Sc", "2i", 0.0402, 0.1573, 0.3312], ["O", "2i", 0.0709, 0.9044, 0.4104], ["O", "2i", 0.0444, 0.92, 0.839], ["O", "2i", 0.1055, 0.3518, 0.097], ["O", "2i", 0.1221, 0.3512, 0.3972], ["O", "2i", 0.2376, 0.6862, 0.6312], ["O", "2i", 0.3458, 0.0935, 0.2079], ["H", "2i", 0.1329, 0.8296, 0.3331], ["H", "2i", 0.1185, 0.8452, 0.9029], ["H", "2i", 0.089, 0.0259, 0.8079], ["H", "2i", 0.1584, 0.4518, 0.0786], ["H", "2i", 0.1631, 0.3178, 0.9887], ["H", "2i", 0.1649, 0.3228, 0.4915], ["H", "2i", 0.2485, 0.5682, 0.6728], ["H", "2i", 0.1865, 0.4439, 0.3191], ["H", "2i", 0.3524, 0.7064, 0.5303], ["H", "2i", 0.4379, 0.1673, 0.1274], ["H", "2i", 0.4193, 0.9886, 0.2346], ["I", "2i", 0.2927, 0.687, 0.0867], ["I", "2i", 0.326, 0.2486, 0.7003]], "relaxed_in": "r²SCAN+rVV10", "starting_structure": "a calculated one from the Materials Project"}, "values": {"electron_mass_mₑ": 12, "electron_masses_by_direction_mₑ": {"at 7° from [1−10]": 6.9, "at 15° from [11−1]": 17, "at 15° from [101]": 18}, "electron_density_of_states_mass_mₑ": 4.5, "effective_density_of_conduction_states_at_300_K_per_cm3": 2.4e+20, "conduction_bottom_at": "Γ", "distance_to_the_next_conduction_band_eV": 0.1, "hole_mass_mₑ": 14, "hole_masses_by_direction_mₑ": {"at 9° from [1−1−1]": 7.1, "at 17° from a": 18, "at 10° from [01−1]": "over 50"}, "hole_density_of_states_mass_mₑ": 13, "effective_density_of_valence_states_at_300_K_per_cm3": 1.1e+21, "valence_top_at": "near k = (0.11, 0.36, −0.2)", "distance_to_the_next_valence_band_eV": 0.24}, "ground_state": {"method": "r²SCAN+rVV10", "program": "dft", "energy_above_hull_meV_per_atom": 0, "magnetic_order": "none"}, "notes_on_the_results": {"notes": ["Holes, whose edge lies at a point near k = (0.11, 0.36, −0.2): 7.13 mₑ at 9° from [1−1−1], 17.6 at 17° from a and 88 at 10° from [01−1], with a harmonic mean of 14.4. Their density-of-states mass, with all bands and valleys, is 12.5 mₑ. At the edge's own wavevector, the next band lies 0.33 eV lower. Among the states within 0.1 eV of the edge, that vertical distance falls to about 0.24 eV.", "The remaining notes are on the crystal's structure and ground state.", "The crystal's relaxation moved far from the starting structure."], "on_the_method": {"known_error": "We have no test on crystals of molecules or on bands as narrow as its electrons' and holes', whose masses depend strongly on the functional, and whose real carriers often hop as small polarons."}}, "run_times": {"this_property": ["r²SCAN+rVV10 single point with band energies, 6 runs (40 atoms, 3×3×3 k-mesh): from 8 s (bands at 7 k-points) to 41 s (bands at 235 k-points) on 16 vCPUs (AMD EPYC), summing to 2.2 min.", "BoltzTraP2, band interpolation and Boltzmann transport (40 atoms, 6 bands, 264 irreducible k-points): 4 s on 4 vCPUs (AMD EPYC).", "Together these used 36 vCPU-minutes."]}}